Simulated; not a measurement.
{"property": "binding energies and charge levels of a defect pair", "host": "silicon", "formula": "Si", "space_group": "Fd-3m", "defect": "As on a site of Si next to Ga on a site of Si", "symbol": "As_Si–Ga_Si", "method": "The defects' values and the gaps are calculated by DFT, and not measured. The main ones are the hybrid HSE06's, with r²SCAN's beside them where those were obtained. The program is the DFT code, a plane-wave PAW code, at 420 eV, with one mean-value k-point in each supercell. In every functional the cell is held at r²SCAN's lattice, and the host's sites and the distances between them are r²SCAN's. At each charge r²SCAN relaxed many starts in the small cell (sites, bonds made or broken, spins and random moves), and the best of those in the main cell. HSE06 then relaxed the best few at the charges that might be stable, with further starts where a carrier might settle on one atom. In the main cell the lowest states' energies add r²SCAN's change from that k-point to a 2×2×2 mesh. Charged cells have Kumagai and Oba's correction (Phys. Rev. B 89, 195205), by our own code, with the static permittivity. Band edges are the perfect crystal's in the same functional, a hybrid's from a coarse mesh plus r²SCAN's change to a fine one, and they aren't shifted to the measured gap. As a check of the size, r²SCAN's lowest structures were relaxed again in the large cell. There is no spin–orbit coupling, dispersion term or vibrational energy. Each run's spin is collinear and fixed. Open shells with no net spin were tried only on dangling bonds in a covalent crystal, or where some moments had turned over by themselves. Holes on separate anions were mostly tried only with parallel spins, so their net spin is undecided.", "known_error": "Against 60 measured levels of pairs, most of them in Si and none a deep one in an oxide, this method's HSE06 missed by 0.09 eV on average and by at most 0.42, so close levels or spins may be in the wrong order, and 14 of the 60 came out metastable or at or beyond a band's edge. Against 18 measured binding energies HSE06 missed by 0.21 eV on average and by at most 0.74, nearly always binding too strongly. Other functionals' values weren't checked against measurements. Levels in wide-gap oxides and nitrides are probably less sure, since they move with the share of exact exchange. The large cell moved about 95% of r²SCAN's levels and bindings by 0.09 eV or less, though it tends to move a layered host's further. Searching 61 defects again, with three times the random moves, found a lower state in HSE06 for 5 of them, by 0.2 to 0.5 eV, and at 7 of 183 stable charges.", "definitions": "The two parts are nearest neighbours of their kinds of site, and an interstitial lies beside its partner or on an atom beside it. A binding energy is the separate parts' energy less the pair's, so it's positive where they attract. At a fixed charge the parts share it in the cheapest way that their counted states allow, which may leave a hole (h⁺) or an electron (e⁻) to the crystal. At a given Fermi level each has its own stable charge, and electrons come and go at that level. A neutral defect is the lowest of its neutral state and its charged ones with their carriers given to the crystal, at the band's edge or self-trapped. Each charge has the lowest sites, shape and spin that were found for it, so a level may join states on unlike sites. Levels are thermodynamic. Stable charges, structures and unlabelled values are HSE06's. A level at or just beyond an edge is of a localised state, and may lie inside the real gap, above all where HSE06's is too narrow. Another functional's values are for the same charges, from its own valence band, and may lie outside its own gap. They're left out where no such state was obtained in it, or its lowest isn't counted. A state isn't counted if a carrier has over 30% of its weight spread on the far half of the atoms, so shallow, hydrogen-like levels are missing, and such a donor or acceptor shows as charged across the gap. Nor is one in which the host breaks down at an extreme charge, by joining its anions with more holes than the parts bring or by further atoms leaving their sites, though most that have a milder charge's shape do count, as do most pairs with v_O at +2. Such states weren't searched in full. A state's energy is its cell's less the perfect cell's, with its electrons exchanged at the valence band's top and no reservoir for its atoms. Its nearest atoms are in Å from its middle. An atom's moment is the spin in its share of the cell, which can be a neighbour's dangling bond's. A small v is a vacancy.", "notes_with_values_in_HSE06_unless_they_name_another_method": [], "band_gap_eV": {"HSE06": 1.14, "r2SCAN": 0.77}, "binding_energies": {"at_fixed_charge": [{"reaction": "As_Si(+1) + Ga_Si(-1) → As_Si–Ga_Si(0)", "binding_eV": {"HSE06": 0.74, "r2SCAN": 0.71, "r2SCAN_in_the_large_cell": 0.71}}], "by_fermi_level_in_HSE06": [{"fermi_level": "the valence band's top", "reaction": "As_Si(+1) + Ga_Si(-1) → As_Si–Ga_Si(0)", "binding_eV": {"HSE06": 0.74}}, {"fermi_level": "mid-gap", "reaction": "As_Si(+1) + Ga_Si(-1) → As_Si–Ga_Si(0)", "binding_eV": {"HSE06": 0.74}}, {"fermi_level": "the conduction band's bottom", "reaction": "As_Si(+1) + Ga_Si(-1) → As_Si–Ga_Si(0)", "binding_eV": {"HSE06": 0.74}}], "between_neutral_defects_in_HSE06": {"binding_eV": {"HSE06": 1.88}, "with_their_carriers_in_the_crystal": ["As_Si(+1)", "Ga_Si(-1)"]}, "further_apart_in_r2SCAN": {"charge": 0, "about": "Some pairings beyond nearest neighbours, on the nearest pair's kinds of site, each relaxed once at its spin, with no search. A negative energy means that it's bound more strongly.", "pairings": [{"sites_apart_Å": 3.85, "energy_above_the_nearest_pair_eV": {"r2SCAN": 0.39}}, {"sites_apart_Å": 4.52, "energy_above_the_nearest_pair_eV": {"r2SCAN": 0.45}}, {"sites_apart_Å": 5.45, "energy_above_the_nearest_pair_eV": {"r2SCAN": 0.48}}]}}, "stable_charges_in_HSE06": [0], "charge_transition_levels": [], "parts_alone": {"As_Si": {"stable_charges_in_HSE06": [1], "charge_transition_levels": []}, "Ga_Si": {"stable_charges_in_HSE06": [-1], "charge_transition_levels": []}}, "states": [{"method": "HSE06, with r²SCAN's change to the finer mesh in its energy", "charge": 0, "stable_for_fermi_levels_eV": [0.0, 1.14], "net_spin_μB": 0, "structure": "One As lies on a 4-fold site of Si, with 3 Si at 2.40 Å and 1 Ga at 2.49 Å. One Ga lies on a 4-fold site of Si, with 3 Si at 2.38 Å and 1 As at 2.49 Å. Those two atoms are 2.49 Å apart.", "energy_eV": {"HSE06": -7368.189}, "of_which_Kumagai_Oba_correction_eV": 0, "nearest_atoms": ["As -0.72 0.72 0.72", "Ga 0.72 -0.72 -0.72", "Si 2.05 -2.05 0.74", "Si -0.74 -2.05 -2.05", "Si 2.05 0.74 -2.05", "Si -2.10 2.10 -0.67", "Si 0.67 2.10 2.10", "Si -2.10 -0.67 2.10"]}], "search": {"charges_tried": [-2, -1, 0, 1, 2], "r2SCAN_relaxations_in_the_small_cell": 190, "r2SCAN_relaxations_in_the_main_cell": 5, "HSE06_relaxations": 1}, "host_crystal": {"lattice": "relaxed in r²SCAN", "primitive_cell_Å": ["0.0000 2.7221 -2.7221", "-2.7221 -2.7221 0.0000", "0.0000 2.7221 2.7221"], "atoms_Å": ["Si -2.0415 0.6805 -2.0416", "Si -0.6805 2.0416 2.0416"], "static_permittivity_in_r2SCAN_xx_yy_zz": [11.7, 11.7, 11.7], "supercells": {"small": {"atoms": 64, "nearest_image_Å": 10.9}, "main": {"atoms": 216, "nearest_image_Å": 16.3, "matrix": [[-3, -6, -3], [-3, 0, 3], [-3, 0, -3]], "k_point": [0.23, -0.23, -0.25]}, "large": {"atoms": 512, "nearest_image_Å": 21.8}}}, "run_times": ["search of many r²SCAN relaxations, four at a time, in the small cell, 9 runs (64 atoms): 311 to 963 s each on 16 vCPUs (AMD EPYC).", "r²SCAN relaxation, in the main cell, 9 runs: 70 to 202 s each on 8 vCPUs (AMD EPYC).", "HSE06 band edges, in the primitive cell (2 atoms): 7 s on 32 vCPUs (AMD EPYC).", "r²SCAN band edges, in the primitive cell, 2 runs (2 atoms): 6 to 14 s each on 32 vCPUs (AMD EPYC).", "HSE06 relaxation, in the main cell, 2 runs: 7 to 9 s each on one H100.", "r²SCAN single point, in the main cell on 2×2×2 k-points, 6 runs: 87 to 140 s each on 16 vCPUs (AMD EPYC).", "r²SCAN single point, in the main cell: 77 s on 8 vCPUs (AMD EPYC).", "r²SCAN relaxation, in the large cell: 113 s on 32 vCPUs (AMD EPYC).", "r²SCAN relaxation, in the large cell: 9 s on one H100."]}